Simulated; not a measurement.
{"formula": "Cu2PtO5", "space_group": "C2/c", "property": "electric field gradients and quadrupole couplings", "method": {"name": "r²SCAN+U (U = 3 eV on Cu)", "program": "dft", "known_error": "In our tests on 74 crystals, none a known magnet or with a U, 83 quadrupole couplings lay typically 10% from the measured ones, but small ones can be far off, and in four salts with nearly degenerate d orbitals Fe's Mössbauer splittings were mostly 1.6 to 3 times too large."}, "notes": ["The gradients are for atoms at rest. Vzz is the tensor's principal value of largest size. A coupling is the size of eQVzz/h, for the isotope's tabulated quadrupole moment Q (Stone, IAEA, INDC(NDS)-0833, 2021). A site's number counts its element's sites in the structure's order.", "Spin–orbit coupling is left out, which can move the gradients at and beside Pt. In our tests it moved some heavy elements' by next to nothing, and Bi's in Bi₂Se₃ by over half.", "The remaining notes are on the crystal's structure and ground state.", "r²SCAN+U can choose the wrong magnetic order, or give one to a crystal that really has none."], "caution": "Some of these results are doubtful; see the notes after them.", "structure": {"cell": {"a": 9.696, "b": 5.295, "c": 7.008, "beta": 111.4}, "sites": [["Cu", "8f", 0.1265, 0.479, 0.2142], ["Pt", "4a", 0, 0, 0], ["O", "4e", 0, 0.8194, 0.25], ["O", "8f", 0.0783, 0.3363, 0.4492], ["O", "8f", 0.1914, 0.1444, 0.146]], "relaxed_in": "r²SCAN+U (U = 3 eV on Cu)", "starting_structure": "a calculated one from the Alexandria database"}, "values": {"sites": {"Cu": {"Vzz_1e21_V_per_m2": 16.0, "asymmetry": 0.98, "isotope": "63Cu", "quadrupole_coupling_size_MHz": 85.2, "highest_NQR_line_MHz": 49.0}, "Pt": {"Vzz_1e21_V_per_m2": null}, "O1": {"Vzz_1e21_V_per_m2": -12.4, "asymmetry": 0.71, "isotope": "17O", "quadrupole_coupling_size_MHz": 7.67, "highest_NQR_line_MHz": 2.13}, "O2": {"Vzz_1e21_V_per_m2": 8.43, "asymmetry": 0.55, "isotope": "17O", "quadrupole_coupling_size_MHz": 5.22, "highest_NQR_line_MHz": 1.49}, "O3": {"Vzz_1e21_V_per_m2": -7.95, "asymmetry": 0.43, "isotope": "17O", "quadrupole_coupling_size_MHz": 4.92, "highest_NQR_line_MHz": 1.43}}}, "ground_state": {"method": "r²SCAN+U", "program": "dft", "energy_above_hull_meV_per_atom": 111, "magnetic_order": "antiferromagnetic"}, "notes_on_the_results": {"notes": ["In 10²¹ V/m², Vzz comes out as +20.9 (asymmetry 0.64) at Pt. That isn't given as a value, since it's what is left of large parts that cancel, on which our codes have disagreed.", "By Löwdin's projections, Cu's d orbitals hold 9.23 electrons, and dxy + dx²−y² − (dxz + dyz)/2 − dz² is +0.50, with z along the axis of Vzz. These counts move charge from anions to cations, so they compare only between sites with like neighbours, and to about 0.03 electron. A positive imbalance makes Vzz more positive, but uneven p orbitals, which aren't counted, often outweigh it.", "At O1, O2 and O3, a coarser mesh of k-points may change the gradient by up to a quarter, or by 0.04 × 10²¹ V/m² where it is small.", "The gradients are those of the magnetic state, whose order, uneven filling of the orbitals or slight distortion can give a site a gradient or an asymmetry that the structure's symmetry forbids. Where it makes a site's atoms differ, the largest is given. Vzz runs from ±4.1 to 16.0 at Cu, from +13.5 to +20.9 at Pt, from −7.89 to +8.43 at O2 and from −7.95 to +6.59 at O3. An NQR line leaves out the hyperfine field of that order, which would split it.", "Where the asymmetry is near 1, Vzz's sign and axis say little.", "The remaining notes are on the crystal's structure and ground state.", "In its magnetic order, a distortion strains the crystal by up to 2.1% and shifts atoms by up to 0.07 Å, which is averaged out in the structure that is given.", "The electrons with a U may settle in several states, and this is the lowest that a search found in this cell.", "The crystal comes out as a metal with its U, which suits insulators: a U favours moments, and an order of charges or orbitals that would open a gap can be missed."]}, "run_times": {"this_property": ["r²SCAN+U single point with electric field gradients, 2 runs (32 atoms, spin-polarised): 2.2 min (160 k-points) and 4.0 min (315 k-points) on 16 vCPUs (AMD EPYC).", "r²SCAN+U single point (32 atoms, 270 k-points, spin-polarised): 4.6 min on 16 vCPUs (AMD EPYC).", "Together these used 2.9 vCPU-hours."]}}